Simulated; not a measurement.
{"material": "I4₁md NbP(001) on Pa-3 PdAs₂(100)", "family": "joints between two conductors", "design": {"substrate": "PdAs2", "film": "NbP", "fit": 1}, "method": "One abrupt interface between two stoichiometric slabs in vacuum, at 0 K, with the film strained to the substrate. Indices are on the axes of each space group's standard setting. Each crystal was relaxed beforehand in r²SCAN+rVV10 in VASP. The learned potential PET-MAD ranked its faces and endings, and with D3 chose the arrangement, and but for magnetic metals and some other magnets set the film's thinning and inner displacements and each slab's far face, which DFT holds as they are. On earlier builds of our DFT code (PAW, 480 eV, dipole correction), r²SCAN+rVV10 first relaxed up to 6 Å on each side of the interface, and the same atoms of each slab alone, for up to three pairs of endings. The reported pair is the one that then had the highest work of separation less the cost of its two cuts, which is the potential's less what the bare slabs gain in DFT. The (001) of NbP is cut with its metal outermost. Wherever its bare slab's outer plane isn't yet wholly of P, the method starts that slab again with its outer bilayer slid and turned over, so that each Nb lies over an atom of P in the next bilayer, and each P over one of Nb. The film is then joined to the substrate again. PET-MAD, with D3, tries 48 placings of the two relaxed slabs as rigid bodies, and r²SCAN+rVV10 relaxes the best. That cell ends 0.59 J/m² above the first, so the first is reported. In the reported joined cell, NbP's outer plane is still wholly of Nb. The other bare slab is the search's own, and may not be its lowest.", "check_against_measurements": {"summary": "The works were compared with published values for 30 pairs. The 6 pairs of solid elements, whose values rest on estimated surface energies, were 0.27 J/m² off (root mean square), but the 24 of a metal on a carbide, nitride or boride, mostly measured as liquid drops and then raised by 28% (the median by which the solid metals' calculated surface energies exceed their liquids' measured surface tensions), were 1.3 J/m² too high on average, and their differences hardly beat predicting none (1.15 against 1.26 J/m²). The work functions of 41 faces, nearly all of elements, were 0.31 eV off, and 0.11 eV too low on average. Works between other compounds, and the distance, are unchecked. About a fifth of the library was added after this comparison: most of its magnets, ordered alloys and semimetals, every crystal of over 24 atoms, and those with Pr, Nd or a noble gas.", "properties": {"work of separation": {"bar": "missed, with an error in a change of 1.18 J/m², against a bar of 0.45 and 1.44 for predicting no change", "least_change_taken_as_resolved": "1.45 J/m²"}, "contact potential": {"bar": "missed, with an error in a change of 0.41 eV, against a bar of 0.30 and 0.82 for predicting no change", "least_change_taken_as_resolved": "0.45 eV"}}}, "warnings": ["Nothing tests how far the two crystals would react in time, or whether this interface could be grown. Other faces, endings or oxygen contents can give very different values."], "caution": "Some of these results are doubtful; see the notes after them.", "substrate": {"formula": "PdAs2", "space_group": "Pa-3", "lattice_lengths_A": [6.01, 6.01, 6.01], "face": "(100)", "cells_in_the_ending": 1, "outer_planes_before_relaxing": "As₂, Pd₂ at 0.7 Å, As₂ at 1.4 Å", "on_the_relaxed_bare_face": "each element's outermost atom lies at a depth of 0.0 Å for As and 0.8 Å for Pd", "bare_work_function_eV": 5.15}, "film": {"formula": "NbP", "space_group": "I4_1md", "lattice_lengths_A": [3.334, 3.334, 11.399], "face": "(001)", "cells_in_the_ending": 1, "outer_planes_before_relaxing": "Nb, P at 0.9 Å, Nb at 2.8 Å", "on_the_relaxed_bare_face": "each element's outermost atom lies at a depth of 0.0 Å for P and 0.9 Å for Nb", "note": "The lattice lengths are the unstrained crystal's, and the bare levels the strained film's.", "bare_work_function_eV": 4.6}, "fit": "13 cells of NbP(001) on 4 of PdAs₂(100), with [320] along [010], in 144.5 Å² and 226 atoms; the film is strained by +0.0% and +0.0% in the plane and +0.1% along its normal", "values": {"work_of_separation_J_per_m2": 1.71, "shortest_distance_across_A": 2.5, "contact_potential_eV": -0.55}, "standard_errors": {}, "definitions": {"work_of_separation_J_per_m2": "The energy to part the interface into two relaxed slabs, with the film still strained.", "shortest_distance_across_A": "The shortest distance between an atom of the substrate and one of the film.", "contact_potential_eV": "The film's work function less the substrate's, on the bare faces that join."}, "search": ["the learned potential PET-MAD, with D3's dispersion, relaxed 32 placings, and has a work of separation of 3.45 J/m² for this one, against its own bare slabs", "PdAs₂ ends, before relaxing and in one cell of its face, in As₂, Pd₂ at 0.7 Å, As₂ at 1.4 Å", "NbP ends, before relaxing and in one cell of its face, in Nb, P at 0.9 Å, Nb at 2.8 Å"], "other_endings": [], "bonding": "shortest distance across 2.50 Å (Nb–As, the film's atom first); contacts within 1.17 times their covalent radii and 0.7 Å of both atoms' shortest: Nb–As 15.9 per nm² at 2.50–3.20 Å, Nb–Pd 7.6 per nm² at 2.86–3.29 Å", "structure": {"cell_A": [[12.02, 0.0, 0.0], [0.0, 12.02, 0.0], [0.0, 0.0, 38.4]], "symbols": "As As Pd Pd As As As As Pd Pd As As As As Pd Pd As As As As Pd Pd As As As As Pd Pd As As As As Pd Pd As As As As Pd Pd As As As As Pd Pd As As As As Pd Pd As As As As Pd Pd As As As As Pd Pd As As As As Pd Pd As As As As Pd Pd As As As As Pd Pd As As As As Pd Pd As As As As Pd Pd As As P Nb P Nb P Nb P Nb P Nb P Nb P Nb P Nb P Nb P Nb P Nb P Nb P Nb P Nb P Nb P Nb P Nb P Nb P Nb P Nb P Nb P Nb P Nb P Nb P Nb P Nb P Nb P Nb P Nb P Nb P Nb P Nb P Nb P Nb P Nb P Nb P Nb P Nb P Nb P Nb P Nb P Nb P Nb P Nb P Nb P Nb P Nb P Nb P Nb P Nb P Nb P Nb P Nb P Nb P Nb P Nb P Nb P Nb P Nb P Nb P Nb P Nb P Nb P Nb P Nb", "substrate_atoms": 96, "positions_from_the_learned_potential_A": [[3.78, 3.87, 6.87], [5.23, 0.87, 6.88], [11.97, 3.07, 7.63], [3.05, 0.06, 7.63], [2.32, 2.39, 8.1], [0.68, 5.4, 8.1], [3.71, 5.3, 9.86], [5.3, 2.3, 9.86], [0.01, 12.01, 10.53], [3.0, 3.0, 10.53], [2.3, 0.7, 11.21], [0.71, 3.71, 11.21], [3.72, 3.69, 12.83], [5.31, 0.68, 12.88], [12.02, 2.99, 13.52], [3.01, 11.97, 13.52], [2.32, 2.27, 14.16], [0.62, 5.31, 14.28], [3.67, 5.18, 15.78], [5.23, 2.07, 17.09], [0.02, 12.01, 16.58], [2.99, 2.94, 16.48], [2.35, 0.73, 17.1], [0.71, 3.55, 17.12], [3.78, 9.88, 6.87], [5.23, 6.88, 6.88], [11.97, 9.08, 7.63], [3.05, 6.07, 7.63], [2.32, 8.4, 8.1], [0.68, 11.41, 8.1], [3.71, 11.31, 9.86], [5.3, 8.31, 9.86], [0.01, 6.0, 10.53], [3.0, 9.01, 10.53], [2.3, 6.71, 11.21], [0.71, 9.72, 11.21], [3.7, 9.66, 12.85], [5.3, 6.68, 12.82], [0.01, 9.02, 13.48], [2.97, 5.98, 13.51], [2.25, 8.26, 14.22], [0.69, 11.27, 14.22], [3.74, 11.2, 15.86], [5.27, 8.17, 15.75], [12.0, 5.87, 16.71], [3.07, 8.89, 16.52], [2.27, 6.57, 17.14], [1.0, 9.88, 17.24], [9.79, 3.87, 6.87], [11.24, 0.87, 6.88], [5.96, 3.07, 7.63], [9.06, 0.06, 7.63], [8.33, 2.39, 8.1], [6.7, 5.4, 8.1], [9.72, 5.3, 9.86], [11.31, 2.3, 9.86], [6.02, 12.01, 10.53], [9.01, 3.0, 10.53], [8.31, 0.7, 11.21], [6.72, 3.71, 11.21], [9.7, 3.7, 12.89], [11.31, 0.68, 12.86], [6.02, 2.98, 13.45], [9.01, 12.0, 13.55], [8.27, 2.28, 14.23], [6.77, 5.23, 14.07], [9.7, 5.13, 17.16], [11.24, 2.18, 15.89], [6.0, 11.83, 16.6], [9.01, 2.87, 16.56], [8.25, 0.64, 17.21], [6.81, 3.84, 17.25], [9.79, 9.88, 6.87], [11.24, 6.88, 6.88], [5.96, 9.08, 7.63], [9.06, 6.07, 7.63], [8.33, 8.4, 8.1], [6.7, 11.41, 8.1], [9.72, 11.31, 9.86], [11.31, 8.31, 9.86], [6.02, 6.0, 10.53], [9.01, 9.01, 10.53], [8.31, 6.71, 11.21], [6.72, 9.72, 11.21], [9.72, 9.7, 12.88], [11.3, 6.73, 12.89], [6.03, 8.99, 13.51], [9.01, 6.01, 13.46], [8.38, 8.27, 14.29], [6.71, 11.3, 14.23], [9.77, 11.18, 16.06], [11.2, 8.16, 17.2], [5.94, 5.89, 16.29], [8.91, 9.02, 16.71], [7.95, 6.8, 17.25], [6.57, 9.56, 17.2], [9.97, 8.79, 31.53], [9.51, 11.1, 30.64], [9.05, 7.41, 28.71], [8.59, 9.72, 27.74], [10.43, 6.48, 25.85], [9.97, 8.79, 24.9], [11.36, 7.87, 23.01], [10.86, 10.21, 22.1], [9.92, 8.82, 20.23], [9.48, 11.08, 19.11], [2.57, 9.71, 31.53], [2.11, 0.0, 30.64], [1.65, 8.33, 28.71], [1.19, 10.64, 27.74], [3.03, 7.41, 25.85], [2.57, 9.72, 24.9], [3.98, 8.78, 23.01], [3.51, 11.1, 22.08], [2.6, 9.71, 20.21], [1.96, 11.94, 19.4], [11.82, 11.56, 31.53], [11.36, 1.85, 30.64], [10.9, 10.18, 28.71], [10.43, 0.47, 27.74], [0.26, 9.26, 25.85], [11.82, 11.57, 24.9], [1.18, 10.65, 23.0], [0.69, 0.95, 22.05], [11.66, 11.63, 20.16], [11.34, 1.89, 19.09], [7.2, 10.64, 31.53], [6.74, 0.93, 30.64], [6.27, 9.25, 28.71], [5.81, 11.57, 27.74], [7.66, 8.33, 25.85], [7.19, 10.64, 24.9], [8.56, 9.73, 23.01], [8.12, 0.01, 22.03], [7.19, 10.67, 20.13], [6.68, 0.92, 19.25], [4.42, 0.47, 31.53], [3.96, 2.78, 30.64], [3.5, 11.1, 28.71], [3.04, 1.39, 27.74], [4.88, 10.18, 25.85], [4.42, 0.47, 24.9], [5.82, 11.56, 23.0], [5.32, 1.84, 22.06], [4.35, 0.43, 20.13], [3.91, 2.73, 19.27], [1.65, 2.32, 31.53], [1.19, 4.63, 30.64], [0.73, 0.93, 28.71], [0.26, 3.24, 27.74], [2.11, 0.01, 25.85], [1.65, 2.32, 24.9], [3.01, 1.39, 23.0], [2.58, 3.7, 22.04], [1.58, 2.33, 20.13], [1.26, 4.72, 19.27], [10.9, 4.17, 31.53], [10.44, 6.48, 30.64], [9.97, 2.78, 28.71], [9.51, 5.09, 27.74], [11.36, 1.86, 25.85], [10.89, 4.17, 24.9], [0.26, 3.25, 23.0], [11.83, 5.55, 22.06], [10.94, 4.17, 20.12], [10.5, 6.54, 19.27], [9.05, 1.39, 31.53], [8.59, 3.7, 30.64], [8.12, 0.01, 28.71], [7.66, 2.32, 27.74], [9.51, 11.1, 25.85], [9.04, 1.4, 24.9], [10.41, 0.49, 23.01], [9.97, 2.78, 22.02], [9.05, 1.4, 20.1], [8.59, 3.73, 19.27], [6.27, 3.24, 31.53], [5.81, 5.55, 30.64], [5.35, 1.86, 28.71], [4.89, 4.17, 27.74], [6.73, 0.93, 25.85], [6.27, 3.24, 24.9], [7.65, 2.31, 22.99], [7.19, 4.62, 22.08], [6.24, 3.23, 20.19], [5.96, 5.54, 19.22], [3.5, 5.09, 31.53], [3.04, 7.4, 30.64], [2.58, 3.71, 28.71], [2.11, 6.02, 27.74], [3.96, 2.78, 25.85], [3.5, 5.09, 24.9], [4.87, 4.16, 23.0], [4.45, 6.47, 22.03], [3.61, 5.07, 20.09], [3.07, 7.43, 19.37], [0.72, 6.94, 31.53], [0.26, 9.25, 30.64], [11.82, 5.56, 28.71], [11.36, 7.87, 27.74], [1.19, 4.63, 25.85], [0.72, 6.94, 24.9], [2.12, 6.0, 23.0], [1.67, 8.32, 22.11], [0.76, 6.95, 20.23], [0.22, 9.24, 19.53], [8.12, 6.01, 31.53], [7.66, 8.33, 30.64], [7.2, 4.63, 28.71], [6.74, 6.94, 27.74], [8.58, 3.71, 25.85], [8.12, 6.02, 24.9], [9.51, 5.08, 23.0], [9.04, 7.42, 22.11], [8.19, 5.99, 20.24], [7.71, 8.32, 19.33], [5.35, 7.86, 31.53], [4.89, 10.18, 30.64], [4.42, 6.48, 28.71], [3.96, 8.79, 27.74], [5.81, 5.56, 25.85], [5.34, 7.87, 24.9], [6.73, 6.94, 23.0], [6.27, 9.26, 22.04], [5.39, 7.86, 20.1], [4.88, 10.16, 19.17]], "relaxed_positions_A": [[3.78, 3.87, 6.87], [5.23, 0.87, 6.88], [11.97, 3.07, 7.63], [3.05, 0.06, 7.63], [2.32, 2.39, 8.1], [0.68, 5.4, 8.1], [3.71, 5.3, 9.86], [5.3, 2.3, 9.86], [0.01, 12.01, 10.53], [3.0, 3.0, 10.53], [2.3, 0.7, 11.21], [0.71, 3.71, 11.21], [3.7, 3.68, 12.83], [5.32, 0.67, 12.88], [11.99, 2.97, 13.5], [3.01, 11.96, 13.52], [2.33, 2.26, 14.17], [0.62, 5.29, 14.25], [3.67, 5.21, 15.77], [5.17, 2.08, 17.08], [-0.01, 12.02, 16.57], [2.94, 3.01, 16.52], [2.29, 0.79, 17.13], [0.63, 3.56, 17.07], [3.78, 9.88, 6.87], [5.23, 6.88, 6.88], [11.97, 9.08, 7.63], [3.05, 6.07, 7.63], [2.32, 8.4, 8.1], [0.68, 11.41, 8.1], [3.71, 11.31, 9.86], [5.3, 8.31, 9.86], [0.01, 6.0, 10.53], [3.0, 9.01, 10.53], [2.3, 6.71, 11.21], [0.71, 9.72, 11.21], [3.68, 9.65, 12.86], [5.33, 6.66, 12.84], [0.0, 9.01, 13.46], [2.98, 5.97, 13.5], [2.24, 8.25, 14.22], [0.69, 11.27, 14.2], [3.72, 11.26, 15.91], [5.28, 8.22, 15.77], [11.99, 5.89, 16.72], [3.08, 8.94, 16.54], [2.26, 6.6, 17.1], [0.97, 9.89, 17.23], [9.79, 3.87, 6.87], [11.24, 0.87, 6.88], [5.96, 3.07, 7.63], [9.06, 0.06, 7.63], [8.33, 2.39, 8.1], [6.7, 5.4, 8.1], [9.72, 5.3, 9.86], [11.31, 2.3, 9.86], [6.02, 12.01, 10.53], [9.01, 3.0, 10.53], [8.31, 0.7, 11.21], [6.72, 3.71, 11.21], [9.68, 3.68, 12.89], [11.32, 0.67, 12.84], [6.01, 2.97, 13.43], [9.01, 11.98, 13.53], [8.25, 2.25, 14.23], [6.78, 5.2, 14.11], [9.72, 5.1, 17.12], [11.19, 2.19, 15.81], [5.98, 11.86, 16.62], [8.97, 2.85, 16.6], [8.27, 0.59, 17.19], [6.74, 3.87, 17.28], [9.79, 9.88, 6.87], [11.24, 6.88, 6.88], [5.96, 9.08, 7.63], [9.06, 6.07, 7.63], [8.33, 8.4, 8.1], [6.7, 11.41, 8.1], [9.72, 11.31, 9.86], [11.31, 8.31, 9.86], [6.02, 6.0, 10.53], [9.01, 9.01, 10.53], [8.31, 6.71, 11.21], [6.72, 9.72, 11.21], [9.7, 9.69, 12.86], [11.33, 6.72, 12.88], [6.02, 8.98, 13.51], [9.02, 6.0, 13.44], [8.36, 8.26, 14.25], [6.7, 11.28, 14.24], [9.76, 11.19, 15.96], [11.21, 8.19, 17.14], [5.93, 5.94, 16.32], [8.92, 9.04, 16.72], [8.0, 6.82, 17.24], [6.59, 9.61, 17.22], [9.98, 8.77, 31.59], [9.52, 11.08, 30.71], [9.06, 7.38, 28.77], [8.6, 9.69, 27.8], [10.44, 6.46, 25.91], [9.98, 8.77, 24.97], [11.37, 7.85, 23.07], [10.88, 10.18, 22.14], [9.92, 8.8, 20.25], [9.49, 11.05, 19.15], [2.59, 9.69, 31.59], [2.13, -0.02, 30.71], [1.66, 8.31, 28.77], [1.2, 10.62, 27.8], [3.05, 7.38, 25.91], [2.58, 9.69, 24.97], [3.99, 8.76, 23.07], [3.51, 11.07, 22.13], [2.62, 9.66, 20.23], [2.01, 11.9, 19.44], [11.83, 11.54, 31.59], [11.37, 1.83, 30.71], [10.91, 10.16, 28.77], [10.45, 0.45, 27.8], [0.27, 9.23, 25.91], [11.83, 11.54, 24.97], [1.19, 10.62, 23.06], [0.71, 0.92, 22.1], [11.68, 11.6, 20.2], [11.33, 1.88, 19.11], [7.21, 10.61, 31.59], [6.75, 0.91, 30.71], [6.29, 9.23, 28.77], [5.82, 11.54, 27.8], [7.67, 8.31, 25.91], [7.21, 10.62, 24.97], [8.58, 9.71, 23.07], [8.13, -0.0, 22.07], [7.18, 10.67, 20.18], [6.71, 0.93, 19.25], [4.44, 0.44, 31.59], [3.97, 2.76, 30.71], [3.51, 11.08, 28.77], [3.05, 1.37, 27.8], [4.9, 10.16, 25.91], [4.43, 0.45, 24.97], [5.82, 11.54, 23.06], [5.34, 1.82, 22.11], [4.38, 0.39, 20.18], [3.92, 2.7, 19.3], [1.66, 2.29, 31.59], [1.2, 4.61, 30.71], [0.74, 0.91, 28.77], [0.28, 3.22, 27.8], [2.12, -0.01, 25.91], [1.66, 2.3, 24.97], [3.03, 1.37, 23.06], [2.59, 3.68, 22.09], [1.59, 2.29, 20.18], [1.3, 4.64, 19.25], [10.91, 4.14, 31.59], [10.45, 6.45, 30.71], [9.98, 2.76, 28.77], [9.52, 5.07, 27.8], [11.37, 1.84, 25.91], [10.9, 4.15, 24.97], [0.27, 3.22, 23.06], [11.83, 5.53, 22.1], [10.97, 4.15, 20.16], [10.46, 6.53, 19.26], [9.06, 1.37, 31.59], [8.6, 3.68, 30.71], [8.14, -0.01, 28.77], [7.67, 2.3, 27.8], [9.52, 11.08, 25.91], [9.06, 1.37, 24.97], [10.43, 0.47, 23.07], [9.98, 2.77, 22.08], [9.07, 1.38, 20.15], [8.63, 3.72, 19.3], [6.28, 3.22, 31.59], [5.82, 5.53, 30.71], [5.36, 1.83, 28.77], [4.9, 4.15, 27.8], [6.75, 0.91, 25.91], [6.28, 3.22, 24.97], [7.67, 2.29, 23.06], [7.2, 4.6, 22.13], [6.26, 3.2, 20.25], [5.95, 5.52, 19.27], [3.51, 5.07, 31.59], [3.05, 7.38, 30.71], [2.59, 3.68, 28.77], [2.13, 5.99, 27.8], [3.97, 2.76, 25.91], [3.51, 5.07, 24.97], [4.89, 4.14, 23.07], [4.45, 6.45, 22.1], [3.62, 5.05, 20.15], [3.08, 7.39, 19.36], [0.74, 6.92, 31.59], [0.28, 9.23, 30.71], [11.83, 5.53, 28.77], [11.37, 7.84, 27.8], [1.2, 4.61, 25.91], [0.73, 6.92, 24.97], [2.13, 5.98, 23.06], [1.67, 8.29, 22.15], [0.78, 6.91, 20.24], [0.23, 9.23, 19.54], [8.13, 5.99, 31.59], [7.67, 8.3, 30.71], [7.21, 4.61, 28.77], [6.75, 6.92, 27.8], [8.59, 3.68, 25.91], [8.13, 6.0, 24.97], [9.53, 5.06, 23.07], [9.06, 7.4, 22.16], [8.19, 5.99, 20.29], [7.7, 8.3, 19.35], [5.36, 7.84, 31.59], [4.9, 10.15, 30.71], [4.44, 6.46, 28.77], [3.97, 8.77, 27.8], [5.82, 5.53, 25.91], [5.36, 7.84, 24.97], [6.74, 6.93, 23.07], [6.28, 9.24, 22.09], [5.38, 7.82, 20.17], [4.87, 10.13, 19.19]], "largest_force_eV_per_A": 0.044}, "notes_on_the_results": {"warnings": ["The joined cell has rearranged, moving an atom of As in PdAs₂ by 1.3 Å, and another search could end elsewhere.", "Alone, the slab of NbP has rearranged, moving an atom of Nb by 2.0 Å. Its bare levels are that slab's, and the work is measured against it.", "The new slab is one more start, and not a search of the face's reconstructions, and the second joined cell is one more placing. A lower joined cell would have a higher work, and could have another line-up and dipole. The comparison with measurements had each search's own bare slabs and joined cell, so it doesn't test a work that is found this way."]}, "run_times": ["structure search with the learned potential PET-MAD and D3 (226 atoms): 279 s on 16 vCPUs (Intel Xeon).", "r²SCAN+rVV10 relaxation of a slab in our DFT code, 3 runs (96 to 226 atoms): 160 to 1,362 s each on 16 vCPUs (Intel Xeon).", "r²SCAN+rVV10 single point of a slab in our DFT code (226 atoms): 580 s on 60 vCPUs (Intel Xeon).", "r²SCAN+rVV10 single point of a slab in our DFT code, 2 runs (96 to 130 atoms): 218 to 304 s each on 16 vCPUs (Intel Xeon).", "r²SCAN+rVV10 single point of a slab in our DFT code, 2 runs (226 atoms): 308 to 382 s each on 32 vCPUs (AMD EPYC).", "r²SCAN+rVV10 single point of a slab in our DFT code, 3 runs (96 to 130 atoms): 49 to 121 s each on 16 vCPUs (AMD EPYC).", "r²SCAN+rVV10 relaxation of a slab in our DFT code, 2 runs (130 to 226 atoms): 134 to 505 s each on 16 vCPUs (AMD EPYC).", "search of a film's placings with the learned potential PET-MAD and D3 (226 atoms): 71 s on 16 vCPUs (Intel Xeon)."]}